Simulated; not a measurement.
{"formula": "ScCl3", "space_group": "R-3", "property": "relaxed structure and ground state", "method": {"name": "rVV10", "program": "VASP 6.6.1", "in_general": "The crystal is relaxed with density functional theory in VASP, a plane-wave PAW code, using rVV10, a nonlocal van der Waals functional, with spin. DFT starts from a learned potential's guess (PET-MAD or PET-OMat) where that lies near the starting structure, and from the starting structure too where the guess goes far. A few collinear magnetic orders are tried wherever a moment survives, and the relaxation keeps the starting symmetry unless such an order lowers it. All this is at 0 K, for perfectly ordered crystals, without zero-point energy, spin–orbit coupling or a Hubbard U. VASP gives the energies, forces and stresses, and our own optimiser moves the atoms and the cell, with the stress corrected for the finite cutoff."}, "structure": {"cell": {"a": 6.38, "c": 17.441}, "sites": [["Sc", "6c", 0, 0, 0.1665], ["Cl", "18f", -0.0006, 0.3541, 0.5816]], "relaxed_in": "rVV10", "starting_structure": "a measured one from the Crystallography Open Database", "before_relaxation": {"space_group": "R-3", "cell": {"a": 6.378, "c": 17.79}, "sites": [["Sc", "6c", 0, 0, 0.1667], ["Cl", "18f", 0.001, 0.3457, 0.5791]]}}, "values": {"volume_Å3_per_atom": 25.62, "density_g_per_cm3": 2.45, "formation_energy_eV_per_atom": -2.344, "band_gap_eV": 3.47, "least_direct_gap_eV": 3.68, "magnetic_order": "none"}, "measured": ["Measured at 293 K: a = 6.378 Å and c = 17.790 Å (Acta Chemica Scandinavica, 1994; COD 1558410). The relaxed volume is 1.9% smaller. In the measured cell, the relaxed fractional coordinates put every atom within 0.08 Å of its measured place."], "notes_on_the_results": {"notes": ["Relaxed ScCl₃: space group R-3, 8 atoms in the primitive cell, 25.62 Å³ per atom, 2.45 g/cm³", "Neighbours: Sc has 6 Cl at 2.51 Å [ScCl₆ octahedron, angles 85 to 93°]. Cl has 2 Sc at 2.51 Å (95° apart). The shortest Sc–Sc distance is 3.68 Å.", "The strongest bonds, judged by their lengths, form layers, and the shortest contact between those is Cl–Cl at 3.61 Å.", "Formation energy: −2.344 eV per atom, from hcp Sc (space group P6_3/mmc) and Cl₂ molecules.", "Magnetism: no moments survive from a start with parallel spins.", "Band gap (rVV10): 3.47 eV, indirect, from Γ to a point near k = (0.51, −0.04, 0.02). The least direct gap is 3.68 eV, at a point near k = (0.35, −0.03, 0.14). Here k is in the reciprocal axes of the conventional cell."]}, "run_times": {"this_calculation": ["VASP, rVV10 single point (8 atoms, 25 k-points, spin-polarised, light settings): 34 s on 16 vCPUs (AMD EPYC).", "The learned potential PET-OMat, finite-difference Hessian to precondition DFT's relaxation, 2 runs (8 atoms): 9 to 12 s each on 4 vCPUs (AMD EPYC).", "VASP, rVV10 relaxation, 2 runs (8 atoms): 2.8 min (100 k-points, 3 steps) and 3.1 min (25 k-points, 7 steps) on 16 vCPUs (AMD EPYC).", "VASP, rVV10 single point with band energies (8 atoms, 4×4×4 k-mesh, bands at 170 k-points): 2.5 min on 16 vCPUs (AMD EPYC).", "Together these used 2.4 vCPU-hours."]}}